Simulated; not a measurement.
{"formula": "Ba2MgAu4Sn3", "space_group": "P-4m2", "property": "electric field gradients and quadrupole couplings", "method": {"name": "r²SCAN", "program": "dft", "known_error": "These runs use's own PAW data, which differ from the ground state's."}, "notes": ["The gradients are for atoms at rest. Vzz is the tensor's principal value of largest size. A coupling is the size of eQVzz/h, for the isotope's tabulated quadrupole moment Q (Stone, IAEA, INDC(NDS)-0833, 2021). A site's number counts its element's sites in the structure's order.", "Spin–orbit coupling is left out, which can move the gradients at and beside Au and Sn. In our tests it moved some heavy elements' by next to nothing, and Bi's in Bi₂Se₃ by over half."], "caution": "Some of these results are doubtful; see the notes after them.", "values": {"sites": {"Ba": {"Vzz_1e21_V_per_m2": -2.16, "asymmetry": 0.95, "isotope": "137Ba", "quadrupole_coupling_size_MHz": 12.3, "highest_NQR_line_MHz": 7.03}, "Mg": {"Vzz_1e21_V_per_m2": 1.32, "asymmetry": 0.0, "isotope": "25Mg", "quadrupole_coupling_size_MHz": 6.36, "highest_NQR_line_MHz": 1.91}, "Au1": {"Vzz_1e21_V_per_m2": -4.89, "asymmetry": 0.0, "Vzz_axis": "along c", "isotope": "197Au", "quadrupole_coupling_size_MHz": 64.7, "highest_NQR_line_MHz": 32.4}, "Au2": {"Vzz_1e21_V_per_m2": -4.21, "asymmetry": 0.0, "Vzz_axis": "along c", "isotope": "197Au", "quadrupole_coupling_size_MHz": 55.7, "highest_NQR_line_MHz": 27.8}, "Au3": {"Vzz_1e21_V_per_m2": 21.7, "asymmetry": 0.39, "Vzz_axis": "at right angles to c", "isotope": "197Au", "quadrupole_coupling_size_MHz": 287, "highest_NQR_line_MHz": 147}, "Sn1": {"Vzz_1e21_V_per_m2": -1.02, "asymmetry": 0.0}, "Sn2": {"Vzz_1e21_V_per_m2": 3.97, "asymmetry": 0.91}}}, "structure": {"cell": {"a": 4.817, "c": 11.159}, "sites": [["Ba", "2g", 0, 0.5, 0.2596], ["Mg", "1a", 0, 0, 0], ["Au", "1c", 0.5, 0.5, 0.5], ["Au", "1d", 0, 0, 0.5], ["Au", "2g", 0, 0.5, 0.8756], ["Sn", "1b", 0.5, 0.5, 0], ["Sn", "2g", 0, 0.5, 0.6278]], "relaxed_in": "r²SCAN", "starting_structure": "a calculated one from the Alexandria database"}, "ground_state": {"method": "r²SCAN", "program": "dft", "energy_above_hull_meV_per_atom": 13, "magnetic_order": "none"}, "notes_on_the_results": {"notes": ["By Löwdin's projections in the DFT code, Au1's d orbitals hold 9.66 electrons, and dxy + dx²−y² − (dxz + dyz)/2 − dz² is +0.02, with z along the axis of Vzz; Au2's d orbitals hold 9.66 electrons, and dxy + dx²−y² − (dxz + dyz)/2 − dz² is +0.01, with z along the axis of Vzz; Au3's d orbitals hold 9.68 electrons, and dxy + dx²−y² − (dxz + dyz)/2 − dz² is −0.03, with z along the axis of Vzz. These counts move charge from anions to cations, so they compare only between sites with like neighbours, and to about 0.03 electron. A positive imbalance makes Vzz more positive, but uneven p orbitals, which aren't counted, often outweigh it.", "The gradient at Au1, Au2 and Au3 is less sure than the known error says. Those of linear gold(I) were 11 to 38% too small, and those of square-planar gold(III) up to 1.9 mm/s off, most of all where the measured one is near zero.", "At Ba, Mg, Sn1 and Sn2, a coarser mesh of k-points may change the gradient by up to a quarter, or by 0.04 × 10²¹ V/m² where it is small.", "Where the asymmetry is near 1, Vzz's sign and axis say little."]}, "run_times": {"this_property": ["r²SCAN single point with electric field gradients (10 atoms, 1,440 k-points): 96 s on 4 vCPUs (Intel Xeon).", "r²SCAN single point with electric field gradients on a coarser k-mesh as a check (10 atoms, 726 k-points): 94 s on 4 vCPUs (Intel Xeon).", "r²SCAN single point (10 atoms, 384 k-points): 53 s on 4 vCPUs (AMD EPYC).", "Together these used 16 vCPU-minutes."]}}